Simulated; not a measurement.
{"formula": "Mg2Pt", "space_group": "I4/mcm", "property": "dilute substitutional solute", "of": {"solute": "Si"}, "method": {"name": "r²SCAN supercell, relaxed in a fixed cell and corrected for its strain", "program": "dft", "known_error": "In pure non-magnetic metals, plain r²SCAN missed 22 measured heats of solution by 0.13 eV on average and up to 0.5, 32 changes of volume by 0.6 Å³ and up to 3.8, with transition metals' the worst, and 18 bindings with a vacancy by 0.07 eV and up to 0.2, and all three heats at saturation were 0.3 to 0.7 eV too high; no compound was checked."}, "notes": ["One atom of Si took the place of one of Mg or Pt in a supercell of 48 atoms that repeats every 10.6 Å, and the atoms were relaxed in the fixed cell. Each of two unlike sites was calculated.", "The values leave out spin–orbit coupling."], "values": {"replaces": "Mg", "heat_of_solution_from_its_element_eV": 0.31, "chemical_potential_of_the_replaced_atom_for_that_heat_from_its_element_eV": -0.34, "heat_of_solution_at_saturation_eV": 0.87, "change_of_volume_Å3_per_solute_atom": -5.6}, "structure": {"cell": {"a": 6.314, "c": 5.643}, "sites": [["Mg", "8h", 0.1829, 0.6829, 0], ["Pt", "4a", 0, 0, 0.25]], "relaxed_in": "r²SCAN", "starting_structure": "a calculated one from the Materials Project"}, "ground_state": {"method": "r²SCAN", "program": "dft", "energy_above_hull_meV_per_atom": 0, "magnetic_order": "none"}, "notes_on_the_results": {"notes": ["Its heat of solution on Mg is 0.31 eV, counted from Si (space group Fd-3m). That is for the growth of the host that favours the solute most, with a chemical potential, counted from the element at 0 K, of −0.34 eV for Mg, in equilibrium with solid Mg₃Pt₂ from our own calculations. The heat would be 0.63 eV on Pt, in the growth that favours each. So those differences needn't be site preferences. The Si prefers the site of Mg to that of Pt by 0.47 eV where the host is grown poorest in Mg, and the site of Mg to that of Pt by 0.25 eV where it is poorest in Pt. At saturation the heat on Mg is 0.87 eV, with chemical potentials, counted from the elements at 0 K, of −0.49 eV for Si and −0.26 eV for Mg, in equilibrium with solid Mg₃Pt from the Materials Project and solid Mg₄Pt₄Si₃ (structure by analogy). That heat depends on how stable solid Mg₄Pt₄Si₃ really is, for which only a predicted structure was used. The higher the heat at saturation, the less dissolves.", "With the Si on Mg, relaxing moves the nearest atoms: 4 Pt by 0.14 Å inwards; 2 Mg by 0.08 Å outwards. The Si ends 0.37 Å off the site, and as nearest neighbours has 4 Pt at 2.51 Å and 4 Mg at 2.98 to 3.02 Å. By the cell's stress and the host's bulk modulus, each atom of Si would shrink the crystal by 5.6 Å³, or 30% of a mean atom's volume. This state has no moments, and no run started with one on the solute.", "On Pt the Si would change the volume by −0.4 Å³, and has 2 Pt at 2.64 Å and 8 Mg at 2.78 Å.", "No site between the atoms was calculated. Each cell was relaxed again after the Si had been pushed 0.3 Å off its place, so that no symmetry could hold it. That gained no more than 0.02 eV. A lower form may still have been missed. Zero-point motion and the entropy of vibrations are left out."]}, "run_times": {"this_property": ["Choice of a supercell: 3 s on 16 vCPUs (AMD EPYC).", "r²SCAN single point, 3 runs (6 atoms, 1,536 k-points): 15 to 17 s each on 4 vCPUs (Intel Xeon), summing to 48 s.", "r²SCAN single point, 4 runs (48 atoms): from 77 s to 2.8 min (both of those: 192 k-points) on 16 vCPUs (Intel Xeon), summing to 7.4 min.", "r²SCAN relaxation in a fixed cell, 6 runs (48 atoms, 3×3×3 k-mesh): from 28 s to 2.0 min (both of those: 5 steps) on 16 vCPUs (Intel Xeon), summing to 5.7 min.", "Together these used 3.6 vCPU-hours.", "Its runs, timed or not, include those on the perfect crystal, but not any shared ones behind its elements' energies and its competing phases."]}}